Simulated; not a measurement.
{"formula": "Y2Si2O7", "space_group": "Pnma", "property": "spin–orbit splittings at the band edges", "method": {"name": "r²SCAN with spin–orbit coupling", "program": "dft", "known_error": "In our tests on 11 semiconductors with no atom heavier than tellurium, r²SCAN's split-off energies were typically 5% under the measured ones (in Carrier and Wei, arXiv:cond-mat/0403409), while its gaps are usually too narrow, and its spin splittings have had only one test against measurement (Sakano et al., arXiv:1205.3005)."}, "notes": ["The bands, and so the gap, were made self-consistent with spin–orbit coupling, with no atom moved.", "The crystal has an inversion, which with time reversal keeps every level twofold, so no band's spins are split.", "The remaining notes are on the crystal's structure and ground state.", "The gap in r²SCAN is typically 20 to 30% too narrow, by our tests."], "caution": "The crystal's structure or ground state is in some doubt; see the notes after the results.", "values": {"r²SCAN_gap_without_the_coupling_eV": 5.95, "r²SCAN_gap_with_the_coupling_eV": 5.95, "valence_top_at": "Γ", "conduction_bottom_at": "Γ", "valence_spin_splitting_meV": 0, "valence_spin_splitting_coefficient_α_eV_Å": 0, "conduction_spin_splitting_meV": 0, "conduction_spin_splitting_coefficient_α_eV_Å": 0}, "structure": {"cell": {"a": 13.68, "b": 8.154, "c": 5.032}, "sites": [["Y", "8d", 0.1255, 0.0096, 0.1605], ["Si", "4c", 0.1812, 0.25, 0.6222], ["Si", "4c", 0.4595, 0.25, 0.1246], ["O", "4c", 0.0797, 0.25, 0.4391], ["O", "4c", 0.1552, 0.25, 0.9336], ["O", "4c", 0.3995, 0.25, 0.8482], ["O", "8d", 0.0476, 0.5812, 0.7913], ["O", "8d", 0.2328, 0.0858, 0.5115]], "relaxed_in": "r²SCAN", "starting_structure": "a calculated one from the Materials Project"}, "ground_state": {"method": "r²SCAN", "program": "dft", "energy_above_hull_meV_per_atom": 5, "magnetic_order": "none"}, "notes_on_the_results": {"notes": ["Without the coupling, neither edge is a threefold level that lies clear of the other bands, so no split-off energy is given.", "The remaining notes are on the crystal's structure and ground state.", "The crystal lies 5 meV per atom above another structure of this formula, a measured one (COD 2013549) in space group C2/m."]}, "run_times": {"this_property": ["r²SCAN+SOC single point with band energies (44 atoms, 24 k-points, with a search for the band edges over many further k-points): 36 s on 16 vCPUs (AMD EPYC)."]}}